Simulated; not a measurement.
{"kind": "the pinning of a ferroelectric domain wall by a point defect", "material": "AlN", "phase": "wurtzite (P6₃mc), whose non-polar parent has flat hexagonal layers. That phase is assumed, and needn't be the stable one, nor switch in practice", "condition": "a bulk crystal strained across its polar axis, by −2% in both directions, with c relaxed, as in a film", "wall": "180° wall on (21-30), an IDB* with a kink every 2½ cells, whose step moves those kinks", "defect": "Sc in place of Al, neutral", "site": "at (0.333, 0.667, 0) of the non-polar parent's cell", "method": "Plane-wave PAW DFT at 0 K, with no applied field and no zero-point energy, in our DFT code, whose builds are named with the runs below. The main method is r²SCAN+rVV10, on whose forces the structures were relaxed. The periodic cell has 216 sites and two walls, and is 27 Å long. Its vectors are held at the clean cell's, midway through a step. The defect repeats every 8.0 Å along the wall, one to 81 Å², and every energy is for that area. One wall was put at 8 places, 1.0 Å apart. At each, the defect began on its own site, wherever the switching had carried that, and its diffusion wasn't searched. Deep in a domain the defect lies 8.3 Å or more from either wall. Each time DFT relaxed it, the learned potential PET-MAD then relaxed 11 shaken copies, and DFT tried the lowest other forms that it found, and those from the wall's other places, if any. A wall's stated distance leaves out any slide or lean of under a fifth of a step. At its lowest place, the host's moves and any empty site count from a clean cell whose wall lies only about there, which can shift them by 0.1 Å or more. A climbing elastic band joins each place to the next. It began on the clean wall's path, and on another too where PET-MAD found a lower one from other orders of the moving rows. The values in r²SCAN, PBEsol, LDA and HSE06 are single points on the main method's structures, stretched to each one's own lattice, which tend to agree better than separate relaxations would. Our DFT code's energies are on a shifted 2×2×1 k-mesh, at a cutoff of 540 eV (510 in HSE06). Its search for lower electronic states was on for each of those points, which were closed shells, without spin.", "numerical_checks": "For 55 cases in AlN, GaN and ZnO, a cell of 1.5 or 2 times the area, with longer columns, changed 54 bindings by 0.012 eV on average (7% of their mean size, and 0.15 eV at most, though some under 0.04 eV rose by half or more), and one by 0.22 eV, or 46% (GaN's N vacancy with a charge of +3, which took another form in the wider cell). But the barrier through the defect, less the clean wall's, fell in 46 of the 47 that have one, on average by about 100% of its mean size, and in nine enough to change its sign. For three defects in PbTiO₃, at 2.25 times the area, those two changes were 27% and 87%. For six at HfO₂'s Pbca wall, at twice the area, they were 7% and 104%, and for a charged vacancy the second changed sign. At another of HfO₂'s (010) walls three bindings fell by 8 to 38%, most for a charged vacancy that had held the wall partway through a step. So barriers, and such bindings, hold only for the cell that is named. Other walls of fluorites, and the niobates, hadn't been compared so. In 16 cases VASP's bindings on the same structures differed by 4% on average. Three times as many shaken copies changed none of 15 defects in AlN, HfO₂ and PbTiO₃ by over 1 meV, but shakes can miss a lower form altogether. Only fluorites can have had such starts, and the method says if they did. ", "series": ["The 180° wall on (21-30), an IDB* with a kink every 2½ cells, whose step moves those kinks, in AlN, a bulk crystal strained across its polar axis, by −2% in both directions, with c relaxed, as in a film, with a defect at (0.333, 0.667, 0) of the non-polar parent's cell, in a supercell of 216 sites, changing the defect", "The 180° wall on (21-30), an IDB* with a kink every 2½ cells, whose step moves those kinks, in AlN, with Sc in place of Al, neutral, at (0.333, 0.667, 0) of the non-polar parent's cell, changing the biaxial strain"], "lab_check": "No measured barrier or binding energy was found, nor any directly measured wall energy, so those are unchecked. The main method met five of six marks on walls' structure and gap, which were set beforehand. At GaN's (10-10) wall one domain's Ga layers lie 7.5 pm along c from the other's N layers, against a measured 8 ± 1 (7% less), and the wall expands by 4.7 pm, against 0 ± 4, which is the miss (1.7% of the planes' spacing; Labat et al., doi:10.1021/acsnano.5b03857). That plane is lower than (11-20), as is seen. The gap there is unchanged within 0.4%, where luminescence suggests a fall of 0.55% (arXiv:1607.04036). That met its mark only barely, so small changes of a gap shouldn't be trusted. In GaN with 31% Sc, the steps between facing columns are 2% larger for the metals, and 15% smaller for N, than those imaged in a film that its authors modelled at that share (arXiv:2312.08645).", "frame": "The wall lies in the xy plane, with the domain A above it and B below, and a step moves it upwards, so that B grows. From the non-polar parent, A's cations are shifted against its anions towards +x, and B's towards −x, and at a 90° wall both towards +z as well. A row is a line of atoms along x.", "meanings": "The binding energy is how far the lowest of the wall's places lies below the defect deep in the domain that it prefers. It's about zero or negative for a defect that repels the wall. The highest climb is the largest rise from any place to a later one as the wall passes, where steps beyond those calculated are taken to have the clean barrier.", "binding_energy_eV": {"r²SCAN+rVV10": 0.038, "r²SCAN": 0.038, "PBEsol": 0.03, "LDA": 0.031, "HSE06": 0.034}, "energy_deep_in_B_less_that_deep_in_A_eV": {"r²SCAN+rVV10": 0.0, "r²SCAN": 0.0, "PBEsol": 0.0, "LDA": 0.0, "HSE06": 0.0}, "clean_wall's_barrier_eV": {"r²SCAN+rVV10": 1.251, "r²SCAN": 1.248, "PBEsol": 1.161, "LDA": 1.209, "HSE06": 1.235}, "barrier_of_the_step_through_the_defect_upwards_and_downwards_eV": {"r²SCAN+rVV10": [1.074, 1.09], "r²SCAN": [1.081, 1.096], "PBEsol": [0.999, 1.013], "LDA": [1.035, 1.049], "HSE06": [1.067, 1.083]}, "highest_climb_to_pass_the_defect_upwards_and_downwards_eV": {"r²SCAN+rVV10": [1.384, 1.365], "r²SCAN": [1.38, 1.361], "PBEsol": [1.264, 1.249], "LDA": [1.318, 1.302], "HSE06": [1.353, 1.336]}, "agreement": "The methods agree on the sign of the defect's binding energy to the wall, and span 21% of the largest value. The methods agree on the sign of the barrier of the step through the defect, as the mean of its two directions, less the clean wall's, and span 8% of the largest value. The methods agree on the sign of the highest climb to pass the defect, in the harder direction, less the clean wall's barrier, and span 23% of the largest value.", "as_the_wall_passes": {"states": ["defect deep in A", "wall 3.3 Å below the defect", "top of band 1", "wall 2.3 Å below the defect", "top of band 2", "wall 1.3 Å below the defect", "top of band 3", "wall 0.3 Å below the defect", "top of band 4", "wall 0.7 Å above the defect", "top of band 5", "wall 1.7 Å above the defect", "top of band 6", "wall 2.7 Å above the defect", "top of band 7", "wall 3.7 Å above the defect", "defect deep in B"], "energies_eV": {"r²SCAN+rVV10": [0.0, -0.038, 1.248, 0.035, 1.313, 0.005, 1.257, 0.039, 1.113, 0.024, 1.302, 0.052, 1.346, 0.053, 1.288, -0.019, 0.0], "r²SCAN": [0.0, -0.038, 1.244, 0.034, 1.312, 0.011, 1.26, 0.045, 1.126, 0.03, 1.3, 0.052, 1.342, 0.052, 1.284, -0.019, 0.0], "PBEsol": [0.0, -0.03, 1.16, 0.027, 1.198, -0.014, 1.145, 0.009, 1.008, -0.005, 1.18, 0.036, 1.235, 0.042, 1.189, -0.014, 0.0], "LDA": [0.0, -0.031, 1.209, 0.029, 1.245, -0.016, 1.191, 0.009, 1.043, -0.005, 1.23, 0.04, 1.287, 0.044, 1.239, -0.015, 0.0], "HSE06": [0.0, -0.034, 1.228, 0.03, 1.288, -0.001, 1.234, 0.029, 1.096, 0.014, 1.269, 0.043, 1.319, 0.046, 1.264, -0.017, 0.0]}}, "in_r²SCAN+rVV10": {"clean_wall_energy_mJ_per_m2": 322, "single_domain": {"lattice_Å": {"a": 3.042, "c": 5.026}, "tensile_stress_GPa": {"a": -10.6, "c": 0.0}, "change_of_polarisation_as_the_wall_passes_by_Berry_phases_µC_per_cm2": 289.3}, "deep_in_A": {"Sc in place of Al": {"distances_to_the_nearest_counter_ions_Å": [2.01, 2.02, 2.02, 2.06, 3.07], "Bader_charge": 1.87}, "furthest_move_of_a_host_atom": "N, by 0.17 Å"}, "deep_in_B": {"Sc in place of Al": {"distances_to_the_nearest_counter_ions_Å": [2.01, 2.02, 2.02, 2.06, 3.07], "Bader_charge": 1.87}, "furthest_move_of_a_host_atom": "N, by 0.17 Å"}, "at_the_lowest_of_the_wall's_places": {"Sc in place of Al": {"distances_to_the_nearest_counter_ions_Å": [2.02, 2.02, 2.03, 2.06, 3.07], "Bader_charge": 1.87}, "furthest_move_of_a_host_atom": "N, by 0.18 Å"}}, "from_the_last_filled_level_to_the_first_empty_one_on_the_k-mesh_deep_in_A_deep_in_B_and_at_the_lowest_place_eV": {"r²SCAN+rVV10": [5.49, 5.49, 5.47], "HSE06": [6.35, 6.36, 6.33], "with_the_walls_and_no_defect": {"r²SCAN+rVV10": 5.92, "HSE06": 6.68}}, "structure_in_r²SCAN+rVV10": {"about": "The atoms within 3.9 Å of the defect at the lowest of the wall's places, in Å from it.", "atoms": ["Sc 0.000 0.000 0.000", "N -0.648 1.871 0.373", "N -0.649 -1.236 1.454", "N -0.665 -0.615 -1.814", "N 2.058 0.001 0.008", "Al 0.014 -2.298 -1.991", "Al 0.016 0.595 -3.004", "N -3.069 0.001 0.008", "Al 0.029 2.917 -0.994", "Al 0.028 2.316 2.034", "Al 0.023 -2.903 1.038", "Al -2.512 -0.587 -1.696", "Al -2.515 1.756 0.354", "Al -2.516 -1.169 1.366", "Al 0.026 -0.594 3.046", "Al 2.579 1.740 0.349", "Al 2.576 -1.158 1.351", "Al 2.582 -0.583 -1.676", "N -0.584 2.285 -2.623", "N -0.596 -3.414 -0.656", "N 1.929 -2.285 -1.960", "N 1.923 0.575 -2.962", "N -0.590 1.140 3.343", "N 1.913 2.881 -0.981", "N 1.918 -2.875 1.015", "N 1.922 2.296 2.006", "N 1.921 -0.582 3.004"]}, "run_times": ["r²SCAN+rVV10 relaxation of the unit cell in our DFT code, with starts or steps proposed by the learned potential PET-MAD, and its Berry phases, 2 runs (4 atoms): 26 to 32 s each on 8 vCPUs (AMD EPYC).", "r²SCAN+rVV10 relaxations and elastic bands of a clean wall in our DFT code, with starts or steps proposed by the learned potential PET-MAD (108 atoms): 1,051 s on 8 vCPUs (AMD EPYC).", "r²SCAN+rVV10 single points in our DFT code, with a search for lower electronic states (108 atoms): 88 s on 8 vCPUs (AMD EPYC).", "r²SCAN+rVV10 relaxations and elastic bands of the clean wall in the defect's cell, in our DFT code, with starts or steps proposed by the learned potential PET-MAD (216 atoms): 2,260 s on 16 vCPUs (AMD EPYC).", "r²SCAN+rVV10 relaxations of the defect with the wall at one place, in our DFT code, with starts or steps proposed by the learned potential PET-MAD, 10 runs (216 atoms): 147 to 272 s each on 16 vCPUs (AMD EPYC, Intel Xeon).", "r²SCAN+rVV10 relaxations in our DFT code, where the defect's forms at the wall's places differed, from each other's: 14 s on 16 vCPUs (Intel Xeon).", "r²SCAN+rVV10 elastic bands of one step of the wall, in our DFT code, with starts or steps proposed by the learned potential PET-MAD, 7 runs (216 atoms): 500 to 1,513 s each on 16 vCPUs (AMD EPYC, Intel Xeon).", "r²SCAN+rVV10 single points in our DFT code, with a search for lower electronic states, 2 runs (216 atoms): 240 to 2,141 s each on 16 vCPUs (AMD EPYC, Intel Xeon).", "r²SCAN relaxation of the unit cell in our DFT code, with starts or steps proposed by the learned potential PET-MAD, and its Berry phases, 2 runs (4 atoms): 22 to 27 s each on 8 vCPUs (AMD EPYC).", "r²SCAN single points in our DFT code, with a search for lower electronic states, 2 runs (216 atoms): 301 to 1,820 s each on 16 vCPUs (Intel Xeon).", "PBEsol relaxation of the unit cell in our DFT code, with starts or steps proposed by the learned potential PET-MAD, and its Berry phases, 2 runs (4 atoms): 20 to 27 s each on 8 vCPUs (AMD EPYC).", "PBEsol single points in our DFT code, with a search for lower electronic states, 2 runs (216 atoms): 172 to 526 s each on 16 vCPUs (AMD EPYC, Intel Xeon).", "LDA relaxation of the unit cell in our DFT code, with starts or steps proposed by the learned potential PET-MAD, and its Berry phases, 2 runs (4 atoms): 17 to 25 s each on 8 vCPUs (AMD EPYC).", "LDA single points in our DFT code, with a search for lower electronic states, 2 runs (216 atoms): 346 to 449 s each on 16 vCPUs (AMD EPYC, Intel Xeon).", "HSE06 relaxation of the unit cell in our DFT code, with starts or steps proposed by the learned potential PET-MAD, 2 runs (4 atoms): 19 to 24 s each on 8 vCPUs (AMD EPYC).", "HSE06 single points in our DFT code, with a search for lower electronic states (216 atoms): 5,273 s on 16 vCPUs (Intel Xeon).", "HSE06 single points in our DFT code, with a search for lower electronic states (216 atoms): 180 s on one H100."]}